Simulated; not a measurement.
{"formula": "Hf2TiAu", "space_group": "P4/mmm", "property": "Mössbauer parameters", "of": {"nucleus": "197Au"}, "method": {"name": "r²SCAN", "program": "dft", "known_error": "Those of linear gold(I) were 11 to 38% too small, and those of square-planar gold(III) up to 1.9 mm/s off, most of all where the measured one is near zero."}, "notes": ["Spin–orbit coupling is left out, which can move the gradients at and beside Hf and Au. In our tests it moved some heavy elements' by next to nothing, and Bi's in Bi₂Se₃ by over half.", "The line was fitted to shifts from −1.47 to +2.45 mm/s, so one outside that range may be further off."], "structure": {"cell": {"a": 3.138, "c": 7.912}, "sites": [["Hf", "2g", 0, 0, 0.2516], ["Ti", "1c", 0.5, 0.5, 0], ["Au", "1d", 0.5, 0.5, 0.5]], "relaxed_in": "r²SCAN", "starting_structure": "a calculated one from the Alexandria database"}, "values": {"sites": {"Au": {"isomer_shift_mm_per_s": null, "quadrupole_splitting_mm_per_s": -2.01, "Vzz_1e21_V_per_m2": -19.0, "asymmetry": 0, "Vzz_axis": "along c"}}}, "ground_state": {"method": "r²SCAN", "program": "dft", "energy_above_hull_meV_per_atom": 85, "magnetic_order": "none"}, "notes_on_the_results": {"notes": ["The parameters are for atoms at rest. Velocities are for the γ ray of 77.3 keV. The splitting has the sign of eQVzz, for the ground level's tabulated quadrupole moment Q of +547 mb (Stone, IAEA, INDC(NDS)-0833, 2021).", "At Au the isomer shift comes out as +5.20 mm/s.", "By Löwdin's projections in the DFT code, Au's d orbitals hold 9.55 electrons, and dxy + dx²−y² − (dxz + dyz)/2 − dz² is +0.02, with z along the axis of Vzz. These counts move charge from anions to cations, so they compare only between sites with like neighbours, and to about 0.03 electron. A positive imbalance makes Vzz more positive, but uneven p orbitals, which aren't counted, often outweigh it.", "The isomer shift is against a source in Pt, from the density at the nucleus by a straight line that is fitted to the measured shifts of 12 sites. It misses those by nearly a fifth of their range, so the shift isn't given as a value."]}, "run_times": {"this_property": ["r²SCAN single point with electric field gradients (4 atoms, 12,500 k-points): 3.0 min on 4 vCPUs (Intel Xeon).", "r²SCAN single point with electric field gradients on a coarser k-mesh as a check (4 atoms, 5,054 k-points): 44 s on 4 vCPUs (Intel Xeon).", "r²SCAN single point (4 atoms, 2,700 k-points): 30 s on 4 vCPUs (AMD EPYC).", "Together these used 17 vCPU-minutes."]}}